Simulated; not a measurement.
{"film": "Ni", "face": "Ni(111)", "precursor": "NiCp(NO)", "co_reactants": ["H2O"], "abbreviations": {"CpH": "cyclopentadiene, C5H6", "Cp": "cyclopentadienyl, C5H5"}, "about": "A calculated cycle of thermal atomic layer deposition (ALD), in growth on one face of the film itself, so it says nothing of nucleation on another material. Its values are calculated, and use a measurement only where they say so. The precursor and the process may never have been tried, and volatility wasn't calculated. * marks an adsorbed species, (g) a gas and (s) a solid. Formulas show which atoms are joined, and no multiple bonds.", "caveat": "In rev-vdW-DF2's tests of this slab with Cl, CO and an adatom, a finer k-mesh than the energies' moved an energy of adsorption by up to 0.01 eV (0.8%), a wider cell (where the site was the same) by 0.007 eV (0.4%), and more held layers by 0.01 eV (0.6%), where the percentages are of those energies' mean size. r²SCAN+rVV10 makes the clean slab a stronger magnet than rev-vdW-DF2 does (0.81 μB an atom against 0.65), and can stand apart on it: counted from CH₄ and H₂, it puts a C atom 0.48 eV higher, against at most 0.13 on the pure metals without spin.", "series": ["Thermal ALD on Ni(111) with H2O, in which the metal's precursor changes", "Thermal ALD on Ni(111) from NiCp(NO), in which the co-reactant changes", "Thermal ALD from NiCp(NO) and H2O, in which the film or its face changes"], "conditions": "NiCp(NO) at 10 Pa for 2 s, then H2O at 100 Pa for 10 s, each followed by 5 s in vacuum.", "method": {"slab": "The slab was cut from the crystal at rev-vdW-DF2's lattice (a = 3.497 Å), and is 6.1 Å thick, with its lowest 50% of atoms held. It's a magnet in rev-vdW-DF2, with up to 0.7 μB on an atom, and the learned potentials that proposed its structures take no spin.", "dft": "Plane-wave PAW DFT in our DFT code. Each adsorbed fragment and each step was calculated alone on a slab about 11 to 14 Å wide. Learned potentials proposed poses and paths, and rev-vdW-DF2 gave the structures and the adsorbates' harmonic vibrations. r²SCAN+rVV10, optB88-vdW and RPBE are single points on those. optB88-vdW is close kin to rev-vdW-DF2, so their agreement shows little. RPBE has no dispersion, and can leave a molecule unbound on those structures, which acts as a false barrier to its landing, so its kinetics means little for bulky precursors.", "network": "The steps were listed by rule: the loss of each ligand, the scissions of small fragments, chosen transfers of H and of ligands, and the ways to volatile products. A step outside that list may be faster. A metal complex or silane that any of our cycles doses is taken only in the pose in which it lands, even where a step makes it on the face. Some have a form that is lower by 0.2 to about 2 eV, so such a step can be far too slow. A larger ligand breaks down only by the one or two routes that a rough search with the learned potential PET-MAD found easiest, and takes H in one order. That choice matters: for one Ru precursor, adding other cycles' carbon fragments cut the growth 7 to 600 times, and the precursor's own deposition thousands of times.", "rates": "Harmonic transition-state theory, on the adsorbates' own modes less a saddle's lowest, with those under 50 cm⁻¹ raised to that, and ideal gases with their full entropy. There's no tunnelling, and equivalent paths count once. Diffusion and a molecule's landing in its adsorbed state are assumed to have no barrier. An atom joins or leaves a solid, with no barrier, as a bare adatom. On a flat face a lone one usually lies well above the solid, so the last ligand may leave more easily at a real step or island. A metal atom can also do so with one of the face's O, as at a kink, and in a further run with one halogen. Either can give etching, which may or may not be real. Where DFT's layers of a compound film's own elements, or of Al or Zn, gather into islands, atoms also pass straight between those and the solids, which can speed etching as well as growth, though a step's values are a lone adatom's. Other atoms first have to leave theirs.", "simulation": "Our own mean-field rate equations, with 15 sites a nm² and nothing fitted to measurements, ran from the clean face for up to 100 cycles. Residues can go on building up for thousands, so even a growth that isn't marked as still changing may later fall, or stop. By-products never return, one with a metal, Si or B but no C or H leaves no faster than its vapour pressure in that functional allows (where it isn't also a reactant, and the calculated solids and 100 Pa of O2 can make it up; RPBE's is often many powers of ten above the others', and can give false etching), and the face keeps its structure. In a cycle, residues stay on top and block the face, and a solid that their chemical potentials favour is only noted. The precursor was also run by itself, on the steps that all its cycles on this face share, and once more with its metal's carbides, nitrides, oxides and phosphides free to grow and one atomic layer of the film within reach. Any carbon of its own can also become graphite, with no barrier, in a third such run, and in no other. In those three its own O, and its N except on a nitride, are crowded as its other fragments are. No other solid has a surface of its own, so the model can miss the growth of an oxide that ends a real window. The cycles ended sooner only where they repeated exactly, or were very slow to integrate. Any others are marked as still changing if their deposit varied by over 5% plus 0.005 atoms a nm² in the last 30, unless they swing. A swing's mean can depend on the time steps. Bare foreign adatoms that are under 1e-20 a site name no solid, unless the face also holds islands of them, or bare carbon chains.", "crowding": "A fragment's binding weakens as in DFT's layers of it, or of one with the same two or more atoms other than H, and steeply beyond the densest, which a small cell can make too sharp for a large ligand. Any other, and NH3, is raised by the layer's spreading pressure times its van der Waals footprint, and if it's volatile by at most its binding. Any attraction in DFT's layers is left out, unless single atoms gather into islands. A gas with a calculated vapour pressure counts as volatile above 1e-4 Pa, a sharp switch that can itself start or stop the growth. Only this cycle's own layers lend their curves, so another cycle on this face may crowd the same fragment differently. A molecule that may lie on top of the layer takes almost no room, so one that evaporates slowly can pile up past a layer. A metal complex's saddle is raised as its reactants are, and any other by the mean of its two sides. There are no hydrogen bonds between unlike species, so NH3 and H2O are hindered too much. In 5678 of our rev-vdW-DF2 calculations of a fragment or a saddle in a layer of another, made after this rule was chosen, the mean rise was 0.52 eV, and 0.80 eV by this rule, whose mean error was 0.50 eV (77% of the rises' mean size). 40% of those layers were of O, CO, Cl or F, and 75% on pure metals. A full layer can jam, since a step's products need their whole size in it, which can give a false lack of growth. Growth can be very sensitive to those sizes: making one residue 7% smaller cut one cycle's a hundredfold, and giving fragments that differ only in H their own sizes, in place of one, moved some onsets by over 200 K, in several functionals alike. The model also assumes that H crowds only H, that bare metal atoms crowd only each other, that a co-reactant's own O, N, halogen, Si, B, Al or Zn species crowd only each other (but for O beside a halide or oxide precursor), and that all the rest crowd each other. In DFT's layers those groups do crowd each other. The assumption stands in for a real layer's defects and for reactions on top of it, so the groups' amounts can add up to more than a real face holds. One further run has a single group. Where a layer was calculated in two cells, and its lone fragment binds more strongly in the wider one than in the narrower, that gain is left out, as is any smaller repulsion."}, "checks_against_measurements": ["This model missed our pass mark against published processes (70% of each outcome right, and temperatures within 50 K, better than guessing their median and 75% in order). So did an earlier version, whose cases guided its changes. It ran at its own doses, on flat faces, and is fitted to no case, but wasn't built blind to any. Growth counted, self-limited or not, at any temperature that the paper tried, unless one foreign solid stayed favoured. The figures are rev-vdW-DF2's. Its new cases are too few for a pass. Of 6 processes that grew the metal, it grew it in 3, but all of those are just old cases with one more dose. In 6 that grew an oxide or a nitride, it grew no metal, but nothing else either. For 7 precursors, its temperatures of decomposition were a mean 219 K from the published ones (42% of the absolute temperature; +162 K with its sign), or 120 K (23%; +40 K) if their carbon can become graphite, against 85 K for guessing their median. Many of the published ones are only upper bounds, and one is disputed. On the old cases, which are no test of the changes, it grew the metal in 19 of the 24 that did (RPBE in 4, and rev-vdW-DF2 in 2 if every adsorbate crowds every other), and wrongly in 3 of the 11 that didn't. It was off by 78 K (16%; +58 K) in 18 lowest reported temperatures of growth, against 47 K for guessing, and by 267 K (50%; +255 K) in 8 of decomposition, or 126 K (24%; +37 K) with graphite, against 86 K. Temperatures outside 50 to 650 °C count as those ends, and without graphite 9 of the 15 precursors didn't decompose below 650 °C. Most of the processes that grew the metal burn the ligands of Ru, Rh or Ir, and none confirms the model's growth from a chloride, or of a silicide or an aluminide.", "The model also missed our pass mark on published processes for Co, Cu, Ni, Pt, W and four nitrides, with no silicide or aluminide among them. They were listed beforehand, but the model was then changed after runs on closely related cycles, and a few weren't calculated. In rev-vdW-DF2 it grew the metal in 13 of 15 that did (7 if every adsorbate crowds every other, and 4 in RPBE), though two of those were only a Cu precursor's own decomposition. The count stayed at 13 until more of nitrogen's steps were added, which made it 14, but that came after these results had been seen, so the gain is no test. It grew the metal in just 2 of 12 more that had been set aside as poorer tests. It grew a conducting nitride in 2 of 10 that did, and only from 450 °C. Of 28 that gave an oxide, another nitride or nothing, it wrongly grew the conductor in 11 (4 with that crowding), and nothing in 14. With O₂ or O₃ as the only co-reactant, all 12 processes of Co, Cu, Ni and W really gave oxides, but it gave the metal in 7. It was off by a mean 122 K (23% of the absolute temperature; +89 K with its sign) in 11 lowest reported temperatures of growth, most of all on the nitrides, against 79 K for guessing their median. In 11 temperatures of decomposition, many only bounds and none on Cu or Ni, it was off by 264 K (51%; +264 K), or 135 K (26%; +84 K) with graphite, against 66 K. Those figures count as 650 °C the 2 that didn't grow below that, and the 7 that didn't decompose (1 with graphite).", "Against the tabulated enthalpies of 26 whole reactions of 12 precursors (halides, carbonyls and RuO₄), for each molecule of precursor, the mean absolute error was 1.57 eV (47% of the mean size) in rev-vdW-DF2, 1.59 (47%) in r²SCAN+rVV10, 1.94 (57%) in optB88-vdW and 1.76 (52%) in RPBE. Every one was too far uphill in every method, so the methods' spread doesn't show this error. VASP repeated three of them in all but RPBE, and was a further 0.05 to 0.36 eV uphill (2% to 13% of the error). In rev-vdW-DF2, 93 differences between them of over 0.3 eV (5.1 on average) were 15% off, and 95% had the right sign. So rev-vdW-DF2 missed our pass mark (0.5 eV and 15%). For 3 that burn two precursors' ligands, the mean absolute error was 5.53 eV (8.9% of the mean size) in rev-vdW-DF2, 4.46 (7.1%) in r²SCAN+rVV10, 5.67 (9.1%) in optB88-vdW and 4.88 (7.8%) in RPBE. So rev-vdW-DF2 missed our pass mark (the same).", "Against 15 barriers of small molecules on Ru, Rh, Ir and NiAl, derived from measurements (three are those of functionals that match molecular beams, one of them RPBE), the mean absolute error was 0.41 eV (46% of the mean size) in rev-vdW-DF2, 0.50 (55%) in r²SCAN+rVV10, 0.35 (39%) in optB88-vdW and 0.16 (18%) in RPBE. On average rev-vdW-DF2 put the 7 from the gas 0.56 eV (77%) too low, the 5 splittings on the surface 0.29 eV (31%) too low and the 3 recombinations 0.28 eV (22%) too high. In rev-vdW-DF2, 29 differences between them of over 0.2 eV (0.87 on average) were 58% off, and 86% had the right sign. So rev-vdW-DF2 missed our pass mark (0.2 eV and 25%, with differences under 50% off and 85% right in sign). RPBE met it. Trends between faces are barely tested. No measured case had a halogen, a precursor or a large ligand, or was on Mo or a silicide.", "Against 9 binding energies of H, O and small molecules on Ru, Rh and Ir, derived from measurements, the mean absolute error was 0.33 eV (29% of the mean size) in rev-vdW-DF2, 0.49 (43%) in r²SCAN+rVV10, 0.33 (29%) in optB88-vdW and 0.29 (25%) in RPBE. In rev-vdW-DF2, all of them were too strong. RPBE's error is mostly that of NH₃ and two alkanes, which it binds too weakly or not at all. In rev-vdW-DF2, 7 differences between them of over 0.2 eV (0.61 on average) were 25% off, and 100% had the right sign. So rev-vdW-DF2 missed our pass mark (0.2 eV and 25%, with differences under 50% off and 85% right in sign). Trends between faces are barely tested. No measured case had a halogen, a precursor or a large ligand, or was on Mo or a compound."], "this_network": {"fragments": 79, "steps": {"with a saddle": 108, "with an estimated top": 2}, "layers": 18}, "how_steps_are_given": "Each functional's list is the reaction energy and the barrier (electronic, in eV), and log10 of the rate constant per second at 200, 300 and 400 °C. All are for the bare face, and count from reactants that lie apart, so crowding changes them. A rate is the constant times each reactant's coverage, and a landing's is for one site at its dose's pressure. The bonds and the prefactor are rev-vdW-DF2's, and the prefactor goes with the electronic barrier at 300 °C. The lists of fastest steps rank only scissions, chosen transfers and desorption, and not additions or most other reverse steps, which may be faster.", "cycle": {"simulation": "rev-vdW-DF2's at 350 °C", "outcome": "self-limited growth", "its last cycle's balance for each Ni atom, to two figures, without traces but with side reactions, which an endless supply of gas can make huge": "NiCp(NO)(g) + 8.9 H2O(g) → Ni(s) + 3.9 CO2(g) + CO(g) + 11 H2(g) + 0.99 NO(g)", "route": "One closed route along that cycle's net flows, for one unit of Ni. Others run beside it, so its net reaction needn't be the balance.", "net": {"reaction": "NiCp(NO)(g) + 5 H2O(g) → Ni(s) + 5 CO(g) + 15/2 H2(g) + NO(g)", "electronic energy, and free energy at 200, 300 and 400 °C with each gas at 1 bar, in eV": {"rev-vdW-DF2": [8.78, 2.37, 1.37, 0.36], "r²SCAN+rVV10": [9.42, 3.0, 2.01, 1.0], "optB88-vdW": [8.13, 1.71, 0.72, -0.3], "RPBE": [8.09, 1.67, 0.68, -0.33]}, "agreement": "The functionals agree on the sign at 300 °C, where they differ by up to 1.33 eV, or 111% of its mean size.", "by_other_methods": {"about": "Enthalpy at 298 K, partly from measurement. The gases and the solid's free atoms are in each method, in Gaussians, with rev-vdW-DF2's vibrations. The atoms condense by their elements' measured enthalpies of sublimation (CRC Handbook, 2000), and a compound forms from its elements in rev-vdW-DF2. It has no spin–orbit coupling, whose lowering of a heavy atom would put deposition further downhill. No rate or simulation uses it. Against the tabulated enthalpies of 12 reductions of gaseous halides and oxides by H₂, the mean absolute error was 0.46 eV (20% of the mean size) in ωB97M-V, 0.55 (23%) in ωB97M(2) and 0.35 (15%) in CCSD(T). So ωB97M-V missed our pass mark (0.5 eV and 15%). On the 26 reactions by which the slabs' methods were checked, the mean absolute error was 0.72 eV (21% of the mean size) in ωB97M-V, 0.85 (25%) in ωB97M(2) and 0.32 (9.4%) in CCSD(T). On the 3 that burn ligands, the mean absolute error was 1.68 eV (2.7% of the mean size) in ωB97M-V, 1.68 (2.7%) in ωB97M(2) and 0.32 (2.1%) in CCSD(T) (on the 1 that gave a value). No scored case had Rh or Ir. The double hybrid ωB97M(2) can break down on Ni and Co complexes: it gives 4.0 eV for Ni(CO)4 → Ni + 4 CO, over twice CCSD(T)'s 1.9. No scored case had Co.", "enthalpy_at_25_°C_eV": {"CCSD(T)": 6.2, "ωB97M-V": 5.05, "ωB97M(2)": 6.67}}}, "doses": [{"dose": "NiCp(NO)", "sum": "NiCp(NO)(g) → Ni(s) + CCHCCHC* + 3/2 H2(g) + NO(g)", "steps": [{"step": "NiCp(NO)(g) → NiCp(NO)*", "rev-vdW-DF2": [-2.17, 0.0, 3.8, 3.8, 3.7], "r²SCAN+rVV10": [-2.57, 0.0, 3.8, 3.8, 3.7], "optB88-vdW": [-2.23, 0.0, 3.8, 3.8, 3.7], "RPBE": [-0.56, 0.0, 3.8, 3.8, 3.6]}, {"step": "NiCp(NO)* → Ni(Cp)* + NO*", "rev-vdW-DF2": [-0.26, 0.44, 8.9, 9.7, 10.3], "r²SCAN+rVV10": [-0.06, 0.52, 8.1, 9.1, 9.7], "optB88-vdW": [-0.25, 0.44, 8.9, 9.7, 10.3], "RPBE": [-0.53, 0.38, 9.6, 10.3, 10.8], "bonds_at_the_saddle": "Ni–N 2.29 Å", "log10_prefactor": 13.6}, {"step": "Ni(Cp)* → Ni* + (Cp)*", "rev-vdW-DF2": [0.13, 0.41, 8.2, 8.8, 9.2], "r²SCAN+rVV10": [0.18, 0.49, 7.2, 8.0, 8.6], "optB88-vdW": [0.22, 0.5, 7.1, 7.9, 8.5], "RPBE": [0.79, 1.14, 0.3, 2.3, 3.7], "bonds_at_the_saddle": "Ni–C 2.63 Å", "log10_prefactor": 12.3}, {"step": "(Cp)* → CHCHCHCHCH*", "rev-vdW-DF2": [0.52, 0.9, 3.6, 5.2, 6.3], "r²SCAN+rVV10": [0.49, 0.91, 3.6, 5.1, 6.3], "optB88-vdW": [0.61, 0.97, 2.9, 4.6, 5.8], "RPBE": [0.7, 1.02, 2.4, 4.2, 5.4], "bonds_at_the_saddle": "C–C 2.04 Å", "log10_prefactor": 13.2}, {"step": "CHCHCHCHCH* → CHCHCCHCH* + H*", "rev-vdW-DF2": [-0.2, 0.35, 10.6, 11.0, 11.4], "r²SCAN+rVV10": [-0.29, 0.24, 11.8, 12.1, 12.2], "optB88-vdW": [-0.19, 0.39, 10.2, 10.7, 11.1], "RPBE": [-0.16, 0.39, 10.1, 10.7, 11.1], "bonds_at_the_saddle": "C–H 1.65 Å", "log10_prefactor": 14.1}, {"step": "CHCHCCHCH* → CHCHCCHC* + H*", "rev-vdW-DF2": [0.1, 0.72, 6.6, 7.8, 8.6], "r²SCAN+rVV10": [0.14, 0.75, 6.3, 7.5, 8.4], "optB88-vdW": [0.15, 0.77, 6.0, 7.3, 8.2], "RPBE": [0.17, 0.8, 5.7, 7.0, 7.9], "bonds_at_the_saddle": "C–H 1.79 Å", "log10_prefactor": 14.1}, {"step": "CHCHCCHC* → CCHCCHC* + H*", "rev-vdW-DF2": [0.12, 0.75, 6.4, 7.6, 8.4], "r²SCAN+rVV10": [0.19, 0.8, 5.8, 7.1, 8.0], "optB88-vdW": [0.17, 0.81, 5.8, 7.1, 8.0], "RPBE": [0.2, 0.84, 5.4, 6.8, 7.8], "bonds_at_the_saddle": "C–H 1.80 Å", "log10_prefactor": 14.2}, {"step": "NO* → NO(g)", "rev-vdW-DF2": [2.66, 2.66, -10.9, -6.1, -2.8], "r²SCAN+rVV10": [2.56, 2.56, -9.8, -5.2, -2.0], "optB88-vdW": [2.6, 2.6, -10.2, -5.5, -2.3], "RPBE": [1.96, 1.96, -3.5, 0.0, 2.5], "log10_prefactor": 17.3}, {"step": "2 H* → H2*, with no saddle by assumption", "times": "3/2", "note": "Many starts of H2* fell apart as they relaxed on the learned potential PET-MAD, so the simulation lets it split and rejoin with no saddle, beside any path that has one. DFT didn't test that.", "reaction_energy_eV": {"rev-vdW-DF2": 0.82, "r²SCAN+rVV10": 0.85, "optB88-vdW": 0.79, "RPBE": 0.76}}, {"step": "H2* → H2(g)", "times": "3/2", "rev-vdW-DF2": [0.26, 0.26, 11.8, 12.2, 12.4], "r²SCAN+rVV10": [0.35, 0.35, 10.9, 11.4, 11.7], "optB88-vdW": [0.2, 0.2, 12.5, 12.7, 12.9], "RPBE": [0.0, 0.0, 13.0, 13.1, 13.1], "log10_prefactor": 14.4}, {"step": "Ni* → Ni(s)", "reaction_energy_eV": {"rev-vdW-DF2": -1.17, "r²SCAN+rVV10": -1.26, "optB88-vdW": -1.11, "RPBE": -1.05}}]}, {"dose": "H2O", "sum": "CCHCCHC* + 5 H2O(g) → 5 CO(g) + 6 H2(g)", "steps": [{"step": "CCHCCHC* → CCHC* + CHC*", "rev-vdW-DF2": [0.48, 1.47, -1.6, 1.1, 3.0], "r²SCAN+rVV10": [0.52, 1.54, -2.3, 0.5, 2.5], "optB88-vdW": [0.52, 1.48, -1.6, 1.1, 2.9], "RPBE": [0.51, 1.53, -2.2, 0.6, 2.6], "bonds_at_the_saddle": "C–C 2.15 Å", "log10_prefactor": 14.0}, {"step": "CCHC* → CHC* + C*", "rev-vdW-DF2": [0.23, 1.26, 0.3, 2.6, 4.2], "r²SCAN+rVV10": [0.21, 1.19, 1.1, 3.3, 4.8], "optB88-vdW": [0.25, 1.28, 0.1, 2.5, 4.1], "RPBE": [0.34, 1.33, -0.3, 2.1, 3.8], "bonds_at_the_saddle": "C–C 2.03 Å", "log10_prefactor": 13.8}, {"step": "H2O(g) → H2O*", "times": "5", "rev-vdW-DF2": [-0.44, 0.0, 5.3, 5.2, 5.2], "r²SCAN+rVV10": [0.0, 5.3, 5.2, 5.2], "optB88-vdW": [-0.46, 0.0, 5.3, 5.2, 5.2], "RPBE": [-0.05, 0.0, 3.5, 3.6, 3.8]}, {"step": "C2H2* → 2 CH*", "times": "2", "rev-vdW-DF2": [0.32, 1.07, 2.0, 4.0, 5.3], "r²SCAN+rVV10": [0.52, 1.18, 0.8, 2.9, 4.4], "optB88-vdW": [0.28, 1.07, 2.0, 4.0, 5.3], "RPBE": [0.31, 1.09, 1.8, 3.8, 5.2], "bonds_at_the_saddle": "C–C 1.90 Å", "log10_prefactor": 13.3}, {"step": "HCO* → CO* + H*", "times": "4", "rev-vdW-DF2": [-1.26, 0.21, 11.3, 11.7, 11.9], "r²SCAN+rVV10": [-1.22, 0.16, 11.8, 12.1, 12.2], "optB88-vdW": [-1.21, 0.25, 10.9, 11.3, 11.6], "RPBE": [-1.31, 0.22, 11.2, 11.6, 11.8], "bonds_at_the_saddle": "C–H 1.17 Å", "log10_prefactor": 13.5}, {"step": "CHC* + H* → C2H2*", "times": "2", "rev-vdW-DF2": [-0.31, 0.82, 5.1, 6.6, 7.7], "r²SCAN+rVV10": [-0.29, 0.84, 4.9, 6.5, 7.6], "optB88-vdW": [-0.34, 0.83, 4.9, 6.5, 7.6], "RPBE": [-0.39, 0.85, 4.8, 6.3, 7.5], "bonds_at_the_saddle": "C–H 1.77 Å", "log10_prefactor": 13.8}, {"step": "CO* → CO(g)", "times": "5", "rev-vdW-DF2": [2.01, 2.01, -4.7, -1.1, 1.4], "r²SCAN+rVV10": [2.03, 2.03, -4.9, -1.3, 1.2], "optB88-vdW": [1.93, 1.93, -3.9, -0.4, 2.0], "RPBE": [1.48, 1.48, 1.0, 3.6, 5.4], "log10_prefactor": 16.5}, {"step": "2 H* → H2*, with no saddle by assumption", "times": "6", "values": "as above"}, {"step": "H2* → H2(g)", "times": "6", "values": "as above"}, {"step": "H2O* + O* → 2 OH*", "times": "5", "rev-vdW-DF2": [-0.25, 0.35, 8.7, 9.2, 9.6], "r²SCAN+rVV10": [-0.7, 0.13, 11.0, 11.1, 11.2], "optB88-vdW": [-0.26, 0.33, 8.9, 9.4, 9.8], "RPBE": [0.01, 0.45, 7.6, 8.3, 8.8], "bonds_at_the_saddle": "O–H 1.65 Å, H–O 1.02 Å", "log10_prefactor": 12.3}, {"step": "OH* → H* + O*", "times": "10", "rev-vdW-DF2": [-0.22, 1.03, 4.0, 5.6, 6.8], "r²SCAN+rVV10": [-0.03, 1.27, 1.5, 3.6, 5.0], "optB88-vdW": [-0.19, 1.09, 3.4, 5.1, 6.3], "RPBE": [-0.18, 1.05, 3.9, 5.5, 6.7], "bonds_at_the_saddle": "O–H 1.32 Å", "log10_prefactor": 14.7}, {"step": "CH* + O* → HCO*", "times": "4", "rev-vdW-DF2": [0.52, 1.46, -2.2, 0.5, 2.4], "r²SCAN+rVV10": [0.6, 1.5, -2.7, 0.2, 2.1], "optB88-vdW": [0.49, 1.47, -2.3, 0.4, 2.4], "RPBE": [0.38, 1.47, -2.3, 0.5, 2.4], "bonds_at_the_saddle": "C–O 1.78 Å", "log10_prefactor": 13.4}, {"step": "C* + O* → CO*", "rev-vdW-DF2": [-1.17, 1.65, -4.0, -1.0, 1.2], "r²SCAN+rVV10": [-1.05, 1.74, -5.0, -1.8, 0.5], "optB88-vdW": [-1.19, 1.65, -4.0, -1.0, 1.2], "RPBE": [-1.51, 1.6, -3.4, -0.5, 1.6], "bonds_at_the_saddle": "C–O 1.83 Å", "log10_prefactor": 13.6}]}]}, "competing_reactions": {"fastest_steps_of_each_reactant_and_ligand": {"NiCp(NO)*": [{"step": "NiCp(NO)* → Ni(Cp)* + NO*", "values": "as above"}, {"step": "NiCp(NO)* → Ni(NO)* + (Cp)*", "note": "Its top isn't a converged saddle, but is held where a learned potential's was.", "rev-vdW-DF2": [-0.12, 6.8, 7.7, 8.4], "r²SCAN+rVV10": [-0.04, 0.76, 5.0, 6.3, 7.1], "optB88-vdW": [-0.01, 0.73, 5.3, 6.5, 7.3], "RPBE": [0.45, 1.37, -1.5, 0.9, 2.6], "log10_prefactor": 12.9}, {"step": "NiCp(NO)* → Ni(cyclo[CCHCHCHCH])(NO)* + H*", "rev-vdW-DF2": [-0.58, 0.76, 6.3, 7.5, 8.3], "r²SCAN+rVV10": [-0.47, 0.86, 5.3, 6.6, 7.6], "optB88-vdW": [-0.4, 0.89, 5.0, 6.4, 7.4], "RPBE": [0.21, 1.11, 2.7, 4.4, 5.7], "bonds_at_the_saddle": "C–H 1.61 Å", "log10_prefactor": 14.2}, {"step": "NiCp(NO)* → NiCp(NO)(g)", "rev-vdW-DF2": [2.17, 2.17, -5.4, -1.5, 1.2], "r²SCAN+rVV10": [2.57, 2.57, -9.6, -5.0, -1.7], "optB88-vdW": [2.23, 2.23, -6.1, -2.0, 0.8], "RPBE": [0.56, 0.56, 11.8, 12.7, 13.1], "log10_prefactor": 17.6}], "H2O*": [{"step": "H2O* → H2O(g)", "rev-vdW-DF2": [0.44, 0.44, 10.6, 11.2, 11.6], "r²SCAN+rVV10": [9.0, 9.9, 10.5], "optB88-vdW": [0.46, 0.46, 10.4, 11.0, 11.5], "RPBE": [0.05, 0.05, 13.0, 13.1, 13.1], "log10_prefactor": 15.1}, {"step": "H2O* + O* → 2 OH*", "values": "as above"}, {"step": "H2O* → OH* + H*", "rev-vdW-DF2": [-0.47, 0.92, 4.2, 5.6, 6.5], "r²SCAN+rVV10": [-0.73, 1.0, 3.4, 4.9, 6.0], "optB88-vdW": [-0.45, 0.95, 4.0, 5.4, 6.4], "RPBE": [-0.17, 1.01, 3.3, 4.8, 5.9], "bonds_at_the_saddle": "O–H 1.53 Å", "log10_prefactor": 13.7}], "(Cp)*": [{"step": "(Cp)* → CHCHCHCHCH*", "values": "as above"}, {"step": "(Cp)* → cyclo[CCHCHCHCH]* + H*", "rev-vdW-DF2": [0.67, 1.19, 2.2, 4.2, 5.6], "r²SCAN+rVV10": [0.68, 1.25, 1.6, 3.7, 5.1], "optB88-vdW": [0.72, 1.24, 1.6, 3.7, 5.2], "RPBE": [0.74, 1.28, 1.2, 3.4, 4.9], "bonds_at_the_saddle": "C–H 1.89 Å", "log10_prefactor": 14.7}], "NO*": [{"step": "NO* → N* + O*", "rev-vdW-DF2": [-1.03, 1.33, -0.9, 1.5, 3.2], "r²SCAN+rVV10": [-1.31, 1.22, 0.2, 2.4, 4.0], "optB88-vdW": [-1.06, 1.3, -0.6, 1.7, 3.4], "RPBE": [-0.76, 1.55, -3.2, -0.5, 1.5], "bonds_at_the_saddle": "N–O 1.67 Å", "log10_prefactor": 13.1}, {"step": "NO* → NO(g)", "values": "as above"}]}, "the_precursor_alone": {"about": "One dose and purge of the precursor on the clean face at 400 °C, in rev-vdW-DF2's simulation.", "gases_given_off_less_taken_up_per_nm2": {"H2(g)": 4.8, "NiCp(NO)(g)": -3.5, "NO(g)": 3.5, "C2H2(g)": 0.11, "CO(g)": 0.035, "N2(g)": 0.014, "CpH(g)": 0.0079}, "left_on_each_nm2": {"CCHCHC*": 1.8, "CCHCCHC*": 0.94, "CCHC*": 0.83, "CHCCHC*": 0.72}, "one_of_its_routes": "NiCp(NO)(g) → Ni(s) + CCHCCHC* + 3/2 H2(g) + NO(g)", "steps": [{"step": "NiCp(NO)(g) → NiCp(NO)*", "values": "as above"}, {"step": "NiCp(NO)* → Ni(Cp)* + NO*", "values": "as above"}, {"step": "Ni(Cp)* → Ni* + (Cp)*", "values": "as above"}, {"step": "(Cp)* → CHCHCHCHCH*", "values": "as above"}, {"step": "CHCHCHCHCH* → CHCHCCHCH* + H*", "values": "as above"}, {"step": "CHCHCCHCH* → CHCHCCHC* + H*", "values": "as above"}, {"step": "CHCHCCHC* → CCHCCHC* + H*", "values": "as above"}, {"step": "NO* → NO(g)", "values": "as above"}, {"step": "2 H* → H2*, with no saddle by assumption", "times": "3/2", "values": "as above"}, {"step": "H2* → H2(g)", "times": "3/2", "values": "as above"}, {"step": "Ni* → Ni(s)", "values": "as above"}]}, "by_thermodynamics": {"about": "Each reactant's most favourable overall reaction by itself or with the film, whatever its rate, among the calculated solids and this network's gases, by rev-vdW-DF2's free energy at 300 °C.", "NiCp(NO)": {"reaction": "NiCp(NO)(g) → Ni(s) + 13/4 C(s) + 1/2 CO2(g) + 1/2 N2(g) + 5/4 CH4(g)", "electronic energy, and free energy at 200, 300 and 400 °C with each gas at 1 bar, in eV": {"rev-vdW-DF2": [-4.15, -4.89, -5.03, -5.16], "r²SCAN+rVV10": [-4.46, -5.2, -5.34, -5.47], "optB88-vdW": [-4.29, -5.02, -5.16, -5.29], "RPBE": [-3.62, -4.35, -4.49, -4.63]}, "agreement": "The functionals agree on the sign at 300 °C, where they differ by up to 0.85 eV, or 17% of its mean size."}, "H2O": "none"}, "decomposition_in_the_gas": {"method": "Single points in Gaussian bases in our DFT code, on PBE0-D3(BJ) structures, for the single steps that a search with the learned potential OrbMol-v2 found likeliest. Saddles have transition-state theory's rates, and bonds that break without one a ceiling, from rejoining at every collision. The rates are for 10 Pa of the vapour in 100 Pa of N2, and are forward ones alone, so less is lost where the products rejoin. Surfaces, chains and routes of several steps aren't counted, and can be far faster. Against 5 measured rates of silanes' and aluminium alkyls' eliminations at high pressure, the rates were off by a mean factor of 18.1 in ωB97M-V, 19.8 in PBE0-D3(BJ) and 86.0 in r²SCAN-D4. As free-energy barriers, in ωB97M-V, 8 differences between them of over 0.2 eV (0.68 on average) were 29% off, and 100% had the right sign. So ωB97M-V missed our pass mark (tenfold, with differences under 50% off and 85% right in sign). No transition metal's rate was checked, nor the slowing at low pressure. These rates aren't in the simulation.", "NiCp(NO)": {"fastest_at_400_°C": "NiCp(NO) → NiCp + NO", "doubts": ["Some of these results are doubtful; see the notes after them."], "log10 of a ceiling on the calculated channels' forward rate per second at 200, 300 and 400 °C": {"ωB97M-V": [-5.5, -1.3, 1.3], "PBE0-D3(BJ)": [-10.2, -5.0, -1.4], "r²SCAN-D4": [-22.2, -14.8, -9.7], "ωB97M(2)": [-17.9, -11.3, -6.7], "CCSD(T)": [-17.3, -10.8, -6.3]}, "notes_on_the_results": {"doubts": ["ωB97M-V's energy of NiCp(NO) → NiCp + NO is 108 kJ/mol below CCSD(T)'s 351 (both electronic), so the main value is unsure."]}}, "H2O": {"fastest_at_400_°C": "H2O → OH + H", "log10 of a ceiling on the calculated channels' forward rate per second at 200, 300 and 400 °C": {"ωB97M-V": [-45.4, -36.0, -29.4], "PBE0-D3(BJ)": [-44.1, -35.0, -28.5], "r²SCAN-D4": [-44.1, -34.9, -28.5], "ωB97M(2)": [-45.7, -36.3, -29.6], "CCSD(T)": [-45.7, -36.3, -29.6]}}}}, "simulated_growth": {"about": "Simulated every 25 °C. Growth is the metal's atoms a nm² in the last cycle, and counts from 0.15. It's unlimited, as in chemical vapour deposition, if it's over 30 or if a dose of the precursor by itself still deposits over a quarter as much after 200 to 1,900 s of it, on the shared steps, which lack any traps or routes that this cycle's add. That deposit may then still be changing, by tenfold or more. What one reactant deposits otherwise is named at about that share, and etching is a net loss of the metal. Such rates assume an endless supply of gas. Self-limited growth needn't be saturated, since the cycle may clear the residues that stop a reactant by itself. A window is where growth is self-limited, the metal's share of the deposit is within 9 at.% of the film's, the precursor doesn't go on depositing with its residues, and no foreign solid is named. One is named only if it's favoured at the end of every dose (in unlimited growth, of the precursor's), among the elements and the incomplete set of compounds, nearly all binary, that were calculated. The face also has to hold over one atom a nm² of each of its foreign elements, even if only in whole ligands, so a solid may be favoured within a window too. Of several, the one that gains most for each of its atoms is named, though another may be more stable. All four functionals put every checked deposition from a halide, a carbonyl or RuO4 too far uphill, by about half of its enthalpy's mean size, so a lack of growth, or etching, may be false even where they agree.", "doubt": "With no Hubbard U, rev-vdW-DF2 forms NiO from its elements with a static energy of -1.50 eV, 40% less in size than r²SCAN+rVV10's -2.51, so it may miss an oxide. The precursor's carbon has no sink in the model's main runs, so any that stays shuts the face, and limits the growth by assumption. A lack of deposition by the precursor alone, or a window's upper end, is therefore no sign that it's stable. In the other limit, if its carbon can also become graphite with no barrier, which may be too easy, the precursor alone first goes on depositing at 300 °C in rev-vdW-DF2. Only bare C atoms and chains become graphite, so any other fragments can jam the face, and delay that by over 100 K. Whether rev-vdW-DF2 has a window rests on which adsorbates are assumed to crowd each other.", "rev-vdW-DF2": {"outcomes": {"50 to 225 °C": "no growth of Ni, with solid C favoured", "250 to 275 °C": "self-limited growth, with solid C favoured", "300 to 600 °C": "self-limited growth", "625 to 650 °C": "self-limited growth; the precursor by itself deposits more if its residues can form Ni3C (which is unstable to its elements at 300 °C, and so stands for an impure film)"}, "°C": [100, 150, 200, 250, 300, 350, 400], "Ni in a cycle": [0, 0, 0, 0.23, 2.9, 3.9, 4.2], "Ni from the precursor alone, with no sink for its carbon": [0, 0, 0, 0, 0, 0, 0.005], "Ni from the precursor alone, if its residues can form solids, and its carbon graphite, with no barrier": [0, 0, 0, 0.007, 2.0, 4.2, 8.6], "C left in broken ligands by its first dose": [7.3, 8.4, 10, 12, 14, 17, 17], "at_225_°C_where_the_cycles_give_no_growth": {"left_on_each_nm2": {"O*": 9.3, "CHCCHC*": 3.0, "CCHCHC*": 0.73, "CCHCCHC*": 0.37}, "most_limiting_step": "The face is still slowly filling with C, of which the doses remove less than they bring."}}, "r²SCAN+rVV10": {"outcomes": {"50 °C": "no growth of Ni, with solid C favoured", "75 to 100 °C": "no growth of Ni, with solid NiO favoured", "125 to 250 °C": "no growth of Ni, with solid C favoured", "275 to 350 °C": "self-limited growth, with solid NiO favoured", "375 to 550 °C": "self-limited growth", "575 to 650 °C": "self-limited growth; the precursor by itself deposits more if its residues can form Ni3C (which is unstable to its elements at 300 °C, and so stands for an impure film)"}, "°C": [100, 150, 200, 250, 300, 350, 400], "Ni in a cycle": [0, 0, 0.0061, 0.12, 4.5, 3.8, 3.9], "Ni from the precursor alone, with no sink for its carbon": [0, 0, 0.0073, 0, 0, 0, 0.0079], "Ni from the precursor alone, if its residues can form solids, and its carbon graphite, with no barrier": [0, 0, 0.0084, 0, 4.9, 4.8, 15], "earlier_cycles_that_did_grow_where_the_last_doesn't,_if_ten_or_more": {"250 °C": 11}, "C left in broken ligands by its first dose": [7.8, 7.5, 8.3, 11, 18, 18, 18], "at_250_°C_where_the_cycles_give_no_growth": {"left_on_each_nm2": {"O*": 6.8, "CHCCHC*": 3.2, "CCHCCHC*": 0.4, "CCHCHC*": 0.35}, "most_limiting_step": "C2* + O* → CCO*, in the dose and purge of H2O. Its barrier on the bare face is 1.91 eV. Made ten times faster both ways, it raises the growth a few cycles later from 0.12 to 0.28, the most of 22 tried that pile up no residue. Over the last 20 of 200 more cycles the mean growth is 0.43 with that haste, and 0.12 without."}}, "optB88-vdW": {"outcomes": {"50 to 250 °C": "no growth of Ni, with solid C favoured", "275 °C": "self-limited growth, with solid C favoured", "300 to 600 °C": "self-limited growth", "625 to 650 °C": "self-limited growth; the precursor by itself deposits more if its residues can form Ni3C (which is unstable to its elements at 300 °C, and so stands for an impure film)"}, "°C": [100, 150, 200, 250, 300, 350, 400], "Ni in a cycle": [0, 0, 0.0057, 0.0084, 3.4, 3.9, 4.3], "Ni from the precursor alone, with no sink for its carbon": [0, 0, 0, 0, 0, 0, 0], "Ni from the precursor alone, if its residues can form solids, and its carbon graphite, with no barrier": [0, 0, 0, 0, 0.023, 4.1, 7.9], "earlier_cycles_that_did_grow_where_the_last_doesn't,_if_ten_or_more": {"50 °C": 13}, "C left in broken ligands by its first dose": [7.5, 9.2, 11, 12, 16, 18, 18], "at_250_°C_where_the_cycles_give_no_growth": {"left_on_each_nm2": {"O*": 9.4, "CCHCHC*": 1.6, "CHCCHC*": 1.5, "CCHCCHC*": 0.87}, "most_limiting_step": "None was confirmed. Making CCHC* → CHC* + C* ten times faster both ways raises the growth a few cycles later from 0.0084 to 0.019, the most of 29 tried that pile up no residue, but that gain fades. Over the last 20 of 200 more cycles the mean growth is 0.0089 with that haste, and 0.007 without. No other step was followed so long."}}, "RPBE": {"outcomes": {"50 to 300 °C": "no growth of Ni, with solid C favoured", "325 to 375 °C": "self-limited growth, with solid C favoured", "400 to 600 °C": "self-limited growth, with solid C favoured; the precursor by itself deposits more if its residues can form Ni3C (which is unstable to its elements at 300 °C, and so stands for an impure film)", "625 to 650 °C": "self-limited growth, with solid C favoured"}, "°C": [100, 150, 200, 250, 300, 350, 400], "Ni in a cycle": [0, 0, 0, 0.0084, 0.078, 0.87, 0.39], "Ni from the precursor alone, with no sink for its carbon": [0.0054, 0, 0, 0, 0, 0.018, 0.01], "the same if its residues can form solids": [0.0054, 0, 0, 0.013, 0, 0.028, 0.25], "Ni from the precursor alone, if its residues can form solids, and its carbon graphite, with no barrier": [0.0054, 0, 0.021, 0.036, 0.24, 1.7, 7.5], "C left in broken ligands by its first dose": [0.032, 0.86, 4.3, 4.9, 6.8, 9.4, 8.8], "at_300_°C_where_the_cycles_give_no_growth": {"left_on_each_nm2": {"O*": 4.7, "CCHCHC*": 0.82, "CHCCHCHC*": 0.79, "CCHCCHC*": 0.65}, "most_limiting_step": "C2H2* → C2H2(g), in the dose and purge of H2O. Its barrier on the bare face is 1.99 eV. Made ten times faster both ways, it raises the growth a few cycles later from 0.078 to 0.16, the most of 22 tried that pile up no residue. Over the last 20 of 200 more cycles the mean growth is 0.2 with that haste, and 0.078 without."}}, "rev-vdW-DF2, if every adsorbate crowds every other": {"50 to 525 °C": "no growth of Ni, with solid C favoured", "550 to 650 °C": "self-limited growth, with solid C favoured; the precursor by itself deposits more if its residues can form Ni3C (which is unstable to its elements at 300 °C, and so stands for an impure film)"}}, "one_simulated_cycle": {"about": "Cycle 4 of rev-vdW-DF2's simulation at 350 °C, on each nm². Only the largest amounts are given.", "doses": [{"dose": "NiCp(NO)", "gases_given_off_less_taken_up": {"H2(g)": 4.5, "NiCp(NO)(g)": -3.9, "NO(g)": 3.8, "CO(g)": 1.9, "H2O(g)": 1.3, "CO2(g)": 0.77, "CpH(g)": 0.027}, "left_after_its_purge": {"O*": 4.4, "CCHCHC*": 1.6, "CCHCCHC*": 0.98, "CHCCHC*": 0.91, "CCHC*": 0.4, "C2*": 0.078}}, {"dose": "H2O", "gases_given_off_less_taken_up": {"H2(g)": 39, "H2O(g)": -36, "CO2(g)": 14, "CO(g)": 2.1}, "left_after_its_purge": {"O*": 9.2}}]}, "simulated_window_up_to_400_°C": {"rev-vdW-DF2": "300 to 400 °C", "r²SCAN+rVV10": "375 to 400 °C", "optB88-vdW": "300 to 400 °C", "RPBE": "none", "agreement": "The functionals disagree on whether there is one.", "rev-vdW-DF2, if every adsorbate crowds every other": "none", "what the precursor's own deposition leaves of each window if its carbon can also become graphite with no barrier": {"rev-vdW-DF2": "none", "r²SCAN+rVV10": "none", "optB88-vdW": "300 °C"}, "caveat": "Within rev-vdW-DF2's window, a long dose of the precursor by itself favours solid C. It might go on decomposing on that solid, which the model can't show, so a real window may end far lower.", "solids_within_a_cycle": "At 350 °C rev-vdW-DF2 favours solid C after NiCp(NO), by 1.15 eV an atom. The model keeps such atoms on top, for another dose to remove, so a real film may be less pure, or that solid.", "self-limited growth, without the window's other conditions": {"rev-vdW-DF2": "250 to 400 °C", "r²SCAN+rVV10": "275 to 400 °C", "optB88-vdW": "275 to 400 °C", "RPBE": "325 to 400 °C"}}}